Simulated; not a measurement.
{"formula": "La2Pd2In", "space_group": "Cmmm", "property": "Bader charges", "method": {"name": "r²SCAN, with Bader's analysis of the density", "program": "our DFT code", "known_error": "In our tests on over 100 crystals, our DFT code's and VASP's mean charges of an element differed by 0.01 e in the median, and by about 0.3 e at most, in perchlorates, where our DFT code's match a calculation with all the electrons."}, "notes": ["A Bader charge is not an oxidation state: in a salt it's usually smaller, and in an alloy it also counts how the atoms share the space.", "Our own script averages the atoms' charges, and gives any maximum of the density on a bond between two like atoms of a non-metal or metalloid to those atoms.", "Electrons between the atoms, as in an electride, count as an atom's unless the density has a maximum there."], "caution": "The crystal's structure or ground state is in some doubt; see the notes after the results.", "values": {"mean_charges_e": {"La": 1.44, "Pd": -1.08, "In": -0.72}, "mean_basin_volumes_Å3": {"La": 23.1, "Pd": 24.1, "In": 32.7}}, "structure": {"cell": {"a": 4.221, "b": 15.396, "c": 3.916}, "sites": [["La", "4i", 0, 0.1328, 0], ["Pd", "4j", 0, 0.3113, 0.5], ["In", "2c", 0.5, 0, 0.5]], "relaxed_in": "r²SCAN", "starting_structure": "a calculated one from the Alexandria database"}, "ground_state": {"method": "r²SCAN", "program": "our DFT code", "energy_above_hull_meV_per_atom": 22, "magnetic_order": "none"}, "notes_on_the_results": {"notes": ["The remaining notes are on the crystal's structure and ground state.", "The crystal lies 22 meV per atom above another structure of this formula, one from the Materials Project in space group P4/mbm."]}, "run_times": {"this_property": ["Our DFT code, r²SCAN single point with Bader charges (5 atoms, 672 k-points): 31 s on 4 vCPUs (Intel Xeon)."]}}